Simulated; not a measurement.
{"formula": "La4SnPS2", "space_group": "P2/m", "property": "Bader charges", "method": {"name": "r²SCAN+rVV10, with Bader's analysis of the density", "program": "our DFT code", "known_error": "In our tests on over 100 crystals, our DFT code's and VASP's mean charges of an element differed by 0.01 e in the median, and by about 0.3 e at most, in perchlorates, where our DFT code's match a calculation with all the electrons."}, "notes": ["Sites are numbered by element in the order of the structure's list, and are given only where an element's atoms differ by 0.05 e or more.", "A Bader charge is not an oxidation state: in a salt it's usually smaller, and in an alloy it also counts how the atoms share the space.", "Our own script averages the atoms' charges, and gives any maximum of the density on a bond between two like atoms of a non-metal or metalloid to those atoms.", "Electrons between the atoms, as in an electride, count as an atom's unless the density has a maximum there.", "The values leave out spin–orbit coupling."], "values": {"mean_charges_e": {"La": 1.61, "Sn": -1.69, "P": -1.81, "S": -1.47}, "charges_of_unlike_sites_e": {"La1": 1.65, "La2": 1.56}, "mean_basin_volumes_Å3": {"La": 23.4, "Sn": 40.1, "P": 33.5, "S": 30.3}}, "structure": {"cell": {"a": 7.434, "b": 4.329, "c": 7.517, "beta": 109.74}, "sites": [["La", "2m", 0.2502, 0, 0.7411], ["La", "2n", 0.2593, 0.5, 0.2625], ["Sn", "1a", 0, 0, 0], ["P", "1f", 0, 0.5, 0.5], ["S", "1e", 0.5, 0.5, 0], ["S", "1g", 0.5, 0, 0.5]], "relaxed_in": "r²SCAN+rVV10", "starting_structure": "a calculated one from the Alexandria database"}, "ground_state": {"method": "r²SCAN+rVV10", "program": "our DFT code", "energy_above_hull_meV_per_atom": 75, "magnetic_order": "none"}, "run_times": {"this_property": ["Our DFT code, r²SCAN+rVV10 single point with Bader charges (8 atoms, 384 k-points): 20 s on 16 vCPUs (Intel Xeon)."]}}